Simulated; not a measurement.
{"reaction": "[Co(C₃H₄N₂)₂(H₂O)₄]²⁺ + C₃H₄N₂ ⇌ [Co(C₃H₄N₂)₃(H₂O)₃]²⁺ + H₂O", "what": "Binding of C₃H₄N₂, to give Co(II) with 3 × imidazole, at a net charge of +2", "ligand": {"name": "imidazole", "as_a_neutral_molecule": "C₃H₄N₂", "SMILES_without_its_movable_protons,_and_with_its_donors_numbered": "c1c[n-:1]c[n:2]1"}, "about": "An equilibrium in water at 25 °C and infinite dilution, of the sort that decides what wet etches, cleans and polishes dissolve and keep in solution. A complex here has one central atom, and is given in its lowest form found, with whatever number of bound waters that has. Ions and ligands are crossed to fill series, so many of these species would really precipitate, polymerise or react further, or form too slowly to be seen, and none of that is considered.", "series": ["Binding of C₃H₄N₂, to give M(II) with 3 × imidazole, at a net charge of +2", "Binding of L, with a charge of 0, to give Co(II) with 3 × L, at a net charge of +2", "Binding of C₃H₄N₂, to give Co(II) with n × imidazole, at a net charge of +2"], "method": {"solvent": "There are two models of the water, both inside a continuum. The fuller one gives each solute 12 explicit outer waters, beyond any that are bound to its centre. The other has no outer waters. The continuum has no hydrogen bonds, and hydrates small or highly charged ions too weakly, so without outer waters a reaction that neutralises charge is often too favourable by many powers of ten.", "structures": "The learned potential OrbMol-v2, with a cheap continuum and corrections from DFT, searched the number of bound waters, the donors, the protons' places, the shape and the conformation. The lowest forms were then relaxed in B3LYP-D4 by PySCF, in C-PCM water with SMD's radii, with def2-SVP on H to F, def2-TZVP on heavier atoms (less the main groups' f functions), and diffuse functions on N, chalcogens and halogens. They were ranked by their free energy in ωB97M-V, the main method, less 8 kJ/mol for each bound water, which is our estimate of its gain from outer waters. The lowest was given outer waters, as were any close second and any likely form with one or two more bound waters, which may last only among outer ones. The lowest of those was then taken, by that method and the potential's vibrations, or by DFT's own where those were in doubt. It's used in every method. The model with no outer waters uses the form from which that cluster was begun, which needn't be its own lowest. Except under its clusters, a species is described below as it is with no outer waters.", "outer_waters": "The learned potential searched about 250 arrangements of the outer waters on that form, and B3LYP-D4 relaxed the whole of the likeliest cluster in which the solute keeps its protons and ligands. Its vibrations are from one-sided differences of DFT's forces, less the potential's estimate of their anharmonic error. A solute X has the chemical potential of X(H₂O)₁₂, less that of (H₂O)₁₂ at a twelfth of the liquid's concentration. One minimum so stands for the liquid's many arrangements. Bound waters may come off as it relaxes, which leaves more than 12 outer ones, and those further ones are subtracted at water's own chemical potential. The solute's conformation isn't searched again among the waters, so it may keep an inner hydrogen bond that they would really open. A free ligand, or an ion with only water's ligands, usually has the mean of two or three independent searches. Any CCSD(T) value with outer waters is ωB97M-V's, plus what CCSD(T) changes in the reaction without them, in which each proton is for this counted as H₃O⁺ less H₂O. There is none if a species has another form among the waters.", "free_energies": "All methods share the terms for nuclear motion: a rigid rotor with B3LYP-D4's unscaled harmonic vibrations, from differences of its forces, with Grimme's free-rotor entropy for modes under about 100 cm⁻¹. Small imaginary wavenumbers, which waters' nearly free turns often give, count as real. The terms include the spin's multiplicity and the symmetry number, which for a complex and its clusters is that of its donors on the nearest ideal polyhedron, halved if it's chiral and its ligand isn't. A linear complex has the whole molecule's, if that is larger. Other forms, conformers and orbital degeneracy aren't counted. Solutes are at 1 mol/L, and water is the pure liquid.", "energies": "Final energies are single points by PySCF, in the def2-TZVPD basis with density fitting, in SMD's continuum of water at 25 °C, with SMD18's radii for Br and I and at least 2 Å for each metal. Elements past Kr have def2's scalar-relativistic core potentials, and there is no other relativity, no spin–orbit coupling and no counterpoise correction. The second continuum is C-PCM, with 1.2 times the van der Waals radii (1.32 Å for H, and at least 2.4 Å for metals) and no surface tensions. The values in a vacuum are on the same structures. There most ions with two or more negative charges don't bind their last electrons, which only the basis holds in. Open shells are unrestricted. Several fillings of the centre's open shell were tried where its levels lie close.", "water": "With outer waters, a water molecule's chemical potential is the step from (H₂O)₁₂ to (H₂O)₁₃, by the means of about 16 searches of each. Without them, it's that of one molecule in the continuum, at 55.34 mol/L.", "properties": "Charges, spins and Wiberg's bond orders are of ωB97M-V's orbitals in SMD, in intrinsic atomic orbitals that are built on the free atoms' Hartree–Fock orbitals. The frontier levels are that calculation's too, where the lowest empty one is often a diffuse state, and the dipole is about the centre of mass.", "tests": "Of 464 species that were searched again with twice the starts, 13 came out over 14 kJ/mol lower with outer waters, which is 2.5 powers of ten in a constant, and 13 as much higher. The largest fall was 25 kJ/mol. Of 925 searches of outer waters on ions that had several, 1 ended over 25 kJ/mol above their middle one, or the lower of two. Such a stray is left out, but wouldn't be noticed in a complex with a ligand, which nearly always has only one. In 189 reactions with no outer waters, ωB97M-V/def2-QZVPPD was 2.9 kJ/mol from the main method on average (4.2% of their free energies' mean size). In 189 reactions with no outer waters, ωB97M-V by Psi4 was 0.9 kJ/mol from the main method on average (1.3% of their free energies' mean size).", "runs": "The runs below include those on rival forms, whose warnings needn't apply to the forms that are used."}, "results": [{"model": "with 12 outer waters", "equation": "[Co(C₃H₄N₂)₂(H₂O)₄]²⁺ + C₃H₄N₂ ⇌ [Co(C₃H₄N₂)₃(H₂O)₃]²⁺ + H₂O", "known_error": "Against 553 binding constants that were measured, or follow from measured constants, ωB97M-V's values with 12 outer waters were 2.5 powers of ten off on average (50% of their mean size), with a mean error of +1.8. The other methods' average misses were: PBE0-D3(BJ) 3.3, r²SCAN-D4 2.9, CCSD(T) 2.5 (on 131). Between like-charged cases that differ only in the ion or the ligand, the 2741 changes were off by 67% of their measured mean size, and 92% of the 1754 of a power of ten or more had the right sign. Within one oxidation state, the 2708 changes were off by 67% of their measured mean size, and 92% of the 1736 of a power of ten or more had the right sign. The check of ωB97M-V, whose marks were 2 powers of ten, 50% and 85%, was missed. For the 270 with a ligand that we class, like this one, as binding by one donor, the mean error was +0.3, with a standard deviation of 1.9. For the 78 with this case's charges, the mean error was +2.4, with a standard deviation of 1.8. For the 52 with this ion, the mean error was +2.8, with a standard deviation of 2.4. For the 24 with this ligand, the mean error was +1.0, with a standard deviation of 1.2.", "scatter": "Independent searches of one solute's outer waters scatter by about 6 kJ/mol, which here is a standard deviation of about 1.5 in the value.", "log₁₀ K of binding": {"ωB97M-V": 2.8, "PBE0-D3(BJ)": 3.5, "r²SCAN-D4": 2.7}, "agreement": "The 3 methods agree in sign, and span 0.8, or 29% of ωB97M-V's value. They share the structures and the model of the water, whose errors aren't in that spread."}, {"model": "with no outer waters", "equation": "[Co(C₃H₄N₂)₂(H₂O)₄]²⁺ + C₃H₄N₂ ⇌ [Co(C₃H₄N₂)₃(H₂O)₃]²⁺ + H₂O", "known_error": "Against 553 binding constants that were measured, or follow from measured constants, ωB97M-V's values with no outer waters were 9.3 powers of ten off on average (185% of their mean size), with a mean error of +9.3. The other methods' average misses were: PBE0-D3(BJ) 10.0, r²SCAN-D4 10.1, LC-ωPBE-D3(BJ) 10.4, CCSD(T) 9.1 (on 188). Between like-charged cases that differ only in the ion or the ligand, the 2741 changes were off by 121% of their measured mean size, and 93% of the 1754 of a power of ten or more had the right sign. Within one oxidation state, the 2708 changes were off by 120% of their measured mean size, and 93% of the 1736 of a power of ten or more had the right sign. The check of ωB97M-V, whose marks were 2 powers of ten, 50% and 85%, was missed. For the 270 with a ligand that we class, like this one, as binding by one donor, the mean error was +6.9, with a standard deviation of 5.1. For the 78 with this case's charges, the mean error was +4.3, with a standard deviation of 3.5. For the 52 with this ion, the mean error was +7.8, with a standard deviation of 5.1. For the 24 with this ligand, the mean error was +1.2, with a standard deviation of 1.1.", "log₁₀ K of binding": {"ωB97M-V": 1.6, "PBE0-D3(BJ)": 1.9, "r²SCAN-D4": 1.4, "LC-ωPBE-D3(BJ)": 2.6}, "agreement": "The 4 methods agree in sign, and span 1.2, or 75% of ωB97M-V's value. They share the structures and the model of the water, whose errors aren't in that spread.", "in_another_continuum": {"ωB97M-V in C-PCM": 3.1}}], "free_energy's_parts_kJ_per_mol": {"ωB97M-V energy in a vacuum": -100.7, "ωB97M-V SMD solvation": 66.9, "B3LYP-D4 nuclear motion, with spin and symmetry": 24.6, "total with no outer waters": -9.1, "ωB97M-V change to the model with outer waters": -7.0, "total with 12 outer waters": -16.1}, "species": [{"species": "[Co(C₃H₄N₂)₂(H₂O)₄]²⁺", "spin": "quartet", "spins_tried": ["quartet"], "ωB97M-V_⟨S²⟩": 3.755, "coordination_number": 6, "shape": "octahedral", "opposite_each_other": ["H₂O and H₂O", "H₂O and ring N of C₃H₄N₂", "H₂O and ring N of C₃H₄N₂"], "bonds_to_the_centre": [{"donor": "ring N of C₃H₄N₂", "B3LYP-D4_lengths_Å": [2.073, 2.086], "ωB97M-V_bond_orders": [0.23, 0.23]}, {"donor": "H₂O", "B3LYP-D4_lengths_Å": [2.152, 2.18, 2.184, 2.19], "ωB97M-V_bond_orders": [0.15, 0.14, 0.14, 0.13]}], "ωB97M-V_charges_e": {"Co": 1.4, "C₃H₄N₂, on average": 0.14, "H₂O, on average": 0.08}, "ωB97M-V_spin_on_the_centre": 2.78, "the_ligands'_movable_protons_are_on": {"ring N": 2}, "most_positive_proton": {"on": "O", "ωB97M-V_charge_e": 0.431, "B3LYP-D4_bond_length_Å": 0.971}, "ωB97M-V_levels_eV": {"highest filled": -9.269, "lowest empty": 0.493}, "ωB97M-V_dipole_D": 8.17, "ωB97M-V_SMD_solvation_energy_kJ_per_mol": -753.0, "B3LYP-D4_zero_point_energy_kJ_per_mol": 639.4, "symmetry_number": 2, "searched": {"relaxations by the learned potential": 220, "constitutions ranked by DFT": 9, "forms that DFT began to relax": 9}, "other_forms": [{"form": "[Co(C₃H₄N₂)₂(H₂O)₃]²⁺", "spin": "quartet", "shape": "trigonal bipyramidal", "donors": {"ring N of C₃H₄N₂": 2, "H₂O": 3}, "the_ligands'_movable_protons_are_on": {"ring N": 2}, "free_energy_above_it_with_no_outer_waters_kJ_per_mol": {"ωB97M-V": 18.2, "PBE0-D3(BJ)": 12.6, "r²SCAN-D4": 16.8, "LC-ωPBE-D3(BJ)": 11.0}}, {"form": "[Co(C₃H₄N₂)₂(H₂O)₂]²⁺", "spin": "quartet", "shape": "tetrahedral", "donors": {"ring N of C₃H₄N₂": 2, "H₂O": 2}, "the_ligands'_movable_protons_are_on": {"ring N": 2}, "free_energy_above_it_with_no_outer_waters_kJ_per_mol": {"ωB97M-V": 24.7, "PBE0-D3(BJ)": 12.5, "r²SCAN-D4": 23.8, "LC-ωPBE-D3(BJ)": 9.6}}], "its_clusters_with_outer_waters": [{"hydrogen_bonds_given_to_the_outer_waters": 9, "hydrogen_bonds_taken_from_them": 3, "ωB97M-V_charge_on_them_e": 0.41, "B3LYP-D4_bonds_to_the_centre_Å": {"ring N of C₃H₄N₂": [2.073, 2.095], "H₂O": [2.151, 2.181, 2.201, 2.239]}, "ωB97M-V_chemical_potential_less_that_with_no_outer_waters_kJ_per_mol": -10.0}]}, {"species": "C₃H₄N₂", "spin": "singlet", "the_ligands'_movable_protons_are_on": {"ring N": 1}, "most_positive_proton": {"on": "N", "ωB97M-V_charge_e": 0.364, "B3LYP-D4_bond_length_Å": 1.018}, "ωB97M-V_most_negative_donor's_charge_e": -0.49, "ωB97M-V_levels_eV": {"highest filled": -8.855, "lowest empty": 1.302}, "ωB97M-V_dipole_D": 5.42, "ωB97M-V_SMD_solvation_energy_kJ_per_mol": -39.2, "B3LYP-D4_zero_point_energy_kJ_per_mol": 186.9, "symmetry_number": 1, "searched": {"relaxations by the learned potential": 132, "constitutions ranked by DFT": 1, "forms that DFT began to relax": 1}, "its_clusters_with_outer_waters": [{"hydrogen_bonds_given_to_the_outer_waters": 1, "hydrogen_bonds_taken_from_them": 1, "ωB97M-V_charge_on_them_e": -0.06, "ωB97M-V_chemical_potential_less_that_with_no_outer_waters_kJ_per_mol": 12.3}, {"hydrogen_bonds_given_to_the_outer_waters": 1, "hydrogen_bonds_taken_from_them": 2, "ωB97M-V_charge_on_them_e": -0.07, "ωB97M-V_chemical_potential_less_that_with_no_outer_waters_kJ_per_mol": 14.3}, {"hydrogen_bonds_given_to_the_outer_waters": 1, "hydrogen_bonds_taken_from_them": 2, "ωB97M-V_charge_on_them_e": -0.08, "ωB97M-V_chemical_potential_less_that_with_no_outer_waters_kJ_per_mol": 11.4}]}, {"species": "[Co(C₃H₄N₂)₃(H₂O)₃]²⁺", "spin": "quartet", "spins_tried": ["quartet", "doublet"], "ωB97M-V_⟨S²⟩": 3.755, "coordination_number": 6, "shape": "octahedral", "opposite_each_other": ["H₂O and ring N of C₃H₄N₂", "H₂O and ring N of C₃H₄N₂", "H₂O and ring N of C₃H₄N₂"], "bonds_to_the_centre": [{"donor": "ring N of C₃H₄N₂", "B3LYP-D4_lengths_Å": [2.087, 2.088, 2.095], "ωB97M-V_bond_orders": [0.22, 0.22, 0.22]}, {"donor": "H₂O", "B3LYP-D4_lengths_Å": [2.219, 2.22, 2.228], "ωB97M-V_bond_orders": [0.12, 0.12, 0.12]}], "ωB97M-V_charges_e": {"Co": 1.39, "C₃H₄N₂, on average": 0.13, "H₂O, on average": 0.08}, "ωB97M-V_spin_on_the_centre": 2.77, "the_ligands'_movable_protons_are_on": {"ring N": 3}, "most_positive_proton": {"on": "O", "ωB97M-V_charge_e": 0.426, "B3LYP-D4_bond_length_Å": 0.97}, "ωB97M-V_levels_eV": {"highest filled": -9.176, "lowest empty": 0.549}, "ωB97M-V_dipole_D": 7.72, "ωB97M-V_SMD_solvation_energy_kJ_per_mol": -694.4, "B3LYP-D4_zero_point_energy_kJ_per_mol": 768.9, "symmetry_number": 3, "searched": {"relaxations by the learned potential": 528, "constitutions ranked by DFT": 14, "forms that DFT began to relax": 18}, "other_forms": [{"form": "[Co(C₃H₄N₂)₃(H₂O)₂]²⁺", "spin": "quartet", "shape": "trigonal bipyramidal", "donors": {"ring N of C₃H₄N₂": 3, "H₂O": 2}, "the_ligands'_movable_protons_are_on": {"ring N": 3}, "free_energy_above_it_with_no_outer_waters_kJ_per_mol": {"ωB97M-V": 4.2, "PBE0-D3(BJ)": -2.7, "r²SCAN-D4": 0.3, "LC-ωPBE-D3(BJ)": -4.5}}, {"form": "[Co(C₃H₄N₂)₃(H₂O)₃]²⁺", "spin": "doublet", "shape": "octahedral", "donors": {"ring N of C₃H₄N₂": 3, "H₂O": 3}, "the_ligands'_movable_protons_are_on": {"ring N": 3}, "free_energy_above_it_with_no_outer_waters_kJ_per_mol": {"ωB97M-V": 34.3, "PBE0-D3(BJ)": 44.2, "r²SCAN-D4": 9.2, "LC-ωPBE-D3(BJ)": 17.7}}], "B3LYP-D4_harmonic_wavenumbers_cm⁻¹": "9i 20 29 36 46 52 73 83 86 99 113 134 136 145 158 164 170 172 179 187 188 209 213 224 267 269 277 347 355 402 487 518 549 614 615 618 657 659 659 688 689 691 763 764 767 860 862 862 891 892 894 932 932 933 957 957 958 1072 1073 1076 1095 1102 1103 1134 1136 1142 1195 1197 1199 1278 1279 1279 1373 1374 1376 1453 1455 1456 1531 1533 1535 1575 1576 1576 1577 1579 1581 3271 3272 3275 3285 3287 3287 3291 3292 3292 3598 3598 3598 3756 3756 3759 3835 3836 3837", "B3LYP-D4_atoms_Å": "Co 0.000 0.000 0.000; C -3.680 -1.078 1.924; C -2.357 -1.295 1.631; N -1.897 -0.268 0.829; C -2.921 0.555 0.640; N -4.013 0.097 1.287; H -4.398 -1.640 2.516; H -1.712 -2.113 1.938; H -2.908 1.470 0.053; C -0.950 -3.018 -2.871; C -1.161 -2.317 -1.710; N -0.138 -1.403 -1.540; C 0.677 -1.547 -2.578; N 0.217 -2.513 -3.400; H -1.511 -3.811 -3.356; H -1.973 -2.407 -0.994; H 1.586 -0.980 -2.761; C -1.212 2.965 -2.834; C -0.981 1.676 -2.423; N -0.464 1.694 -1.142; C -0.384 2.969 -0.783; N -0.825 3.764 -1.781; H -1.607 3.377 -3.759; H -1.155 0.746 -2.957; H -0.023 3.344 0.171; O 2.123 0.356 -0.538; O 0.776 -1.650 1.267; O 0.431 1.311 1.750; H -4.926 0.548 1.298; H 0.664 -2.815 -4.264; H -0.861 4.781 -1.754; H 2.763 -0.235 -0.112; H 2.435 1.253 -0.341; H 1.553 -2.087 0.884; H 1.047 -1.387 2.161; H 1.367 1.543 1.858; H 0.173 0.903 2.592", "forms_compared_with_outer_waters": {"about": "Each is from its own search, and as DFT left it. Their free energies are by ωB97M-V and the learned potential's vibrations, and are unsure by about 10 kJ/mol. ", "forms": [{"form": "[Co(C₃H₄N₂)₃(H₂O)₃]²⁺", "spin": "quartet", "shape": "octahedral", "donors": {"ring N of C₃H₄N₂": 3, "H₂O": 3}, "the_ligands'_movable_protons_are_on": {"ring N": 3}, "free_energy_kJ_per_mol": 0}, {"form": "[Co(C₃H₄N₂)₃(H₂O)₃]²⁺", "spin": "doublet", "shape": "octahedral", "donors": {"ring N of C₃H₄N₂": 3, "H₂O": 3}, "the_ligands'_movable_protons_are_on": {"ring N": 3}, "free_energy_kJ_per_mol": 35}]}, "its_clusters_with_outer_waters": [{"hydrogen_bonds_given_to_the_outer_waters": 7, "hydrogen_bonds_taken_from_them": 1, "ωB97M-V_charge_on_them_e": 0.41, "B3LYP-D4_bonds_to_the_centre_Å": {"ring N of C₃H₄N₂": [2.105, 2.11, 2.113], "H₂O": [2.183, 2.194, 2.232]}, "ωB97M-V_chemical_potential_less_that_with_no_outer_waters_kJ_per_mol": -13.3}], "the_first_cluster's_B3LYP-D4_atoms_Å": "Co 0.000 0.000 0.000; C -3.864 -1.208 1.500; C -2.523 -1.419 1.295; N -1.993 -0.343 0.610; C -2.993 0.504 0.404; N -4.138 0.015 0.928; H -4.630 -1.803 1.990; H -1.909 -2.262 1.597; H -2.927 1.459 -0.111; C -0.255 -3.321 -2.717; C -0.606 -2.646 -1.574; N 0.088 -1.454 -1.519; C 0.843 -1.404 -2.608; N 0.662 -2.514 -3.355; H -0.570 -4.277 -3.127; H -1.304 -2.939 -0.796; H 1.514 -0.596 -2.887; C -1.092 2.738 -3.124; C -1.163 1.524 -2.483; N -0.463 1.600 -1.296; C 0.019 2.833 -1.223; N -0.342 3.551 -2.306; H -1.500 3.085 -4.070; H -1.666 0.612 -2.794; H 0.635 3.230 -0.420; O 2.126 0.508 -0.453; O 0.663 -1.586 1.347; O 0.161 1.433 1.654; H -5.045 0.476 0.900; H 1.126 -2.714 -4.239; H -0.015 4.512 -2.503; H 2.761 -0.245 -0.329; H 2.425 1.186 0.195; H 1.187 -2.300 0.919; H 1.118 -1.393 2.197; H 1.068 1.788 1.765; H -0.080 1.047 2.530; O 2.693 1.834 -2.792; H 2.479 1.315 -1.977; H 3.485 1.410 -3.157; O 2.158 -3.581 0.146; H 1.709 -3.903 -0.651; H 2.339 -4.378 0.704; O 3.883 -1.471 0.030; H 4.596 -1.575 -0.642; H 3.358 -2.306 0.026; O 1.090 5.968 -2.737; H 0.972 6.680 -2.090; H 1.898 5.478 -2.440; O 3.239 4.410 -2.004; H 3.047 3.476 -2.274; H 3.345 4.373 -1.041; O 6.643 -0.216 3.575; H 7.315 0.286 3.086; H 7.009 -1.113 3.636; O 2.696 -5.670 1.817; H 3.260 -6.362 1.436; H 1.898 -6.139 2.108; O 4.147 -0.126 2.415; H 4.159 -0.652 1.578; H 5.054 -0.177 2.799; O 1.998 -1.084 3.726; H 2.233 -1.889 4.212; H 2.845 -0.738 3.337; O 2.851 2.117 1.656; H 3.435 1.402 2.019; H 3.381 2.926 1.623; O -0.371 0.260 4.066; H 0.496 -0.206 4.101; H -0.366 0.868 4.821; O 5.890 -1.710 -1.854; H 5.541 -1.695 -2.759; H 6.501 -0.957 -1.818"}], "run_times": ["a search by a learned potential (OrbMol-v2, with a cheap continuum), with single points and forces by B3LYP-D4 in C-PCM water in PySCF, 3 runs (31 to 37 atoms): 1,058 to 1,917 s each on 16 vCPUs (AMD EPYC).", "relaxation of the likeliest forms by B3LYP-D4 in C-PCM water, in PySCF, 3 runs (31 to 37 atoms): 2,349 to 4,046 s each on 16 vCPUs (AMD EPYC).", "a search by a learned potential (OrbMol-v2, with a cheap continuum), with single points by B3LYP-D4 in C-PCM water in PySCF, 2 runs (3 to 9 atoms): 18 to 55 s each on 8 vCPUs (AMD EPYC).", "relaxation of the likeliest forms by B3LYP-D4 in C-PCM water, in PySCF, 2 runs (3 to 9 atoms): 17 to 33 s each on 4 vCPUs (AMD EPYC).", "vibrations by B3LYP-D4 in C-PCM water, in PySCF, 2 runs (3 to 9 atoms): 5 to 77 s each on 4 vCPUs (AMD EPYC).", "def2-TZVPD single points in PySCF, in four functionals in SMD water, and in ωB97M-V also in C-PCM and a vacuum, 3 runs (3 to 25 atoms): 11 to 2,202 s each on 4 vCPUs (AMD EPYC, Intel Xeon).", "def2-TZVPD single points in PySCF, in four functionals in SMD water, and in ωB97M-V also in C-PCM and a vacuum, 6 runs (28 to 34 atoms): 821 to 2,619 s each on 8 vCPUs (AMD EPYC, Intel Xeon).", "vibrations by B3LYP-D4 in C-PCM water, in PySCF, 8 runs (28 to 37 atoms): 1,022 to 1,797 s each on 32 vCPUs (AMD EPYC, Intel Xeon).", "vibrations by B3LYP-D4 in C-PCM water, in PySCF (25 atoms): 1,133 s on 16 vCPUs (AMD EPYC).", "a search of outer waters by a learned potential (OrbMol-v2, with a cheap continuum), 6 runs (45 to 73 atoms): 758 to 1,931 s each on 32 vCPUs (AMD EPYC, Intel Xeon).", "relaxation with outer waters by B3LYP-D4 in C-PCM water, in PySCF, 3 runs (67 to 73 atoms): 2,573 to 4,744 s each on 32 vCPUs (AMD EPYC, Intel Xeon).", "def2-TZVPD single points in PySCF, in three functionals in SMD water (67 atoms): 3,121 s on 32 vCPUs (Intel Xeon).", "vibrations with outer waters by B3LYP-D4 in C-PCM water, in PySCF, 18 runs (45 to 73 atoms): 1,220 to 8,864 s each on 32 vCPUs (AMD EPYC, Intel Xeon).", "relaxation with outer waters by B3LYP-D4 in C-PCM water, in PySCF, 3 runs (45 atoms): 362 to 389 s each on 16 vCPUs (AMD EPYC, Intel Xeon).", "def2-TZVPD single points in PySCF, in three functionals in SMD water, 3 runs (45 atoms): 519 to 800 s each on 16 vCPUs (AMD EPYC, Intel Xeon).", "def2-TZVPD single points in PySCF, in four functionals in SMD water, and in ωB97M-V also in C-PCM and a vacuum, 5 runs (37 atoms): 1,132 to 1,724 s each on 16 vCPUs (AMD EPYC, Intel Xeon).", "def2-TZVPD single points in PySCF, in three functionals in SMD water, 2 runs (73 atoms): 1,865 to 2,034 s each on 60 vCPUs (AMD EPYC, Intel Xeon)."]}